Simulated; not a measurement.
{"formula": "MnV2O6", "space_group": "C2/m", "property": "orbital make-up of the electronic states", "method": {"name": "r²SCAN+U (U = 1.7 eV on Mn and 1 eV on V), with Löwdin's projections of the states", "program": "our DFT code", "known_error": "In our tests on eleven compounds of Cr to Ni, VASP's U, which acts on other orbitals than our DFT code's, gave the d states 1 to 9 points more of the valence edge, in one made the lowest empty state another band's, and moved the d states' centre up by up to 0.4 eV and the anion's p down by up to 0.6 in the five where those were compared, while another choice of orbitals often changes a share by 10 to 60% of itself."}, "notes": ["Our DFT code projects the states on free atoms' orbitals, made orthogonal by Löwdin's method, and our own script averages over energy, so counts and shares are approximate.", "A shell's centre is the mean energy of the middle 80% of its filled states, over all its element's atoms, and its marks are the means around their 10% and 90% points. Its count includes its share of the bonds, so a formally empty shell has one too.", "What a shell has below the lowest energy that is counted, as in the 2s bands of N, O and F, is left out, so its count can be short.", "Energies are from the valence-band top, and states are counted down to −12 eV. A shell may have gaps between its marks, so its centre is a mean and needn't be a level. Weight in a distant band can pull a mark far out, and the centre too.", "The U lowers the filled states of the shell that it acts on and raises the empty ones, so these figures depend on its size.", "The shares of the highest filled and the lowest empty state are means over any states that are degenerate with them. Those within 0.3 eV can differ, since a flatter band nearby can outweigh that state.", "The rest of the states lies in shells that aren't named, such as most elements' outer s, or in no orbital, as between the atoms. Most metals' empty p shells aren't projected on, so their neighbours' counts and shares take in part of that weight.", "The remaining notes are on the crystal's structure and ground state.", "In our tests on oxides of divalent Mn or Ni, the gap in r²SCAN with a U was mostly too narrow, by up to 1.8 eV.", "r²SCAN+U can choose the wrong magnetic order, or give one to a crystal that really has none."], "caution": "The crystal's structure or ground state is in some doubt; see the notes after the results.", "structure": {"cell": {"a": 9.741, "b": 3.544, "c": 6.939, "beta": 101.26}, "sites": [["Mn", "2a", 0, 0, 0], ["V", "4i", 0.2417, 0, 0.6833], ["O", "4i", 0.0914, 0, 0.7549], ["O", "4i", 0.2379, 0, 0.392], ["O", "4i", 0.3721, 0, 0.8828]], "relaxed_in": "r²SCAN+U (U = 1.7 eV on Mn and 1 eV on V)", "starting_structure": "a calculated one from the Materials Project"}, "values": {"filled_shells": {"Mn 3d": {"electrons_per_atom": 5.1, "centre_eV": -2.52, "lower_mark_eV": -4.9, "upper_mark_eV": -0.5}, "V 3d": {"electrons_per_atom": 2.9, "centre_eV": -4.41, "lower_mark_eV": -6.0, "upper_mark_eV": -2.1}, "O 2p": {"electrons_per_atom": 4.8, "centre_eV": -3.58, "lower_mark_eV": -5.7, "upper_mark_eV": -1.7}}, "shares_within_0.3_eV_of_the_valence_band_top_percent": {"Mn 3d": 49, "O 2p": 34, "V 3d": 12, "the rest": 5}, "shares_within_0.3_eV_of_the_conduction_band_bottom_percent": {"V 3d": 76, "O 2p": 18, "Mn 3d": 2, "the rest": 5}, "shares_of_the_highest_filled_state_percent": {"Mn 3d": 45, "O 2p": 39, "V 3d": 11, "the rest": 4}, "shares_of_the_lowest_empty_state_percent": {"V 3d": 76, "O 2p": 22, "the rest": 2}, "other_spins_edge_below_the_valence_band_top_eV": 1.47, "other_spins_edge_above_the_conduction_band_bottom_eV": 0.22, "top_and_bottom_have_opposite_spins": false}, "ground_state": {"method": "r²SCAN+U", "program": "our DFT code", "energy_above_hull_meV_per_atom": 0, "magnetic_order": "ferromagnetic", "kind_of_order_is_decided_in_this_method": false}, "notes_on_the_results": {"notes": ["The remaining notes are on the crystal's structure and ground state.", "The magnetic order is undecided, since the lowest states are too close to rank with confidence.", "The gap depends on the order: in r²SCAN+U and on the same k-points, another state, with opposed spins and no net moment, has a gap that is 0.11 eV wider."]}, "run_times": {"this_property": ["Our DFT code, r²SCAN+U single point with density of states (9 atoms, 256 k-points, 2,312-point k-mesh for the density of states, spin-polarised): 37 s on 16 vCPUs (AMD EPYC)."]}}